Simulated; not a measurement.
{"formula": "SrW2O6", "space_group": "C2/m", "property": "lattice thermal conductivity", "of": {"temperature_K": 600}, "method": {"name": "the phonons' Boltzmann equation with three-phonon, four-phonon and isotope scattering but none by spins, and wave-like tunnelling between branches, on forces from r²SCAN+U", "program": "The DFT code, phono3py 4.13 and FourPhonon 1.3, with our own scripts for the force constants", "known_error": "In our test of r²SCAN near 300 K on 7 crystals with such strongly damped phonons, it was typically a factor of 1.4 from the measured value, and mostly too low. None of those was a metal or a magnet, or held hydrogen."}, "notes": ["The crystal is taken as perfectly ordered, and any mixing of its elements on one kind of site, as in a solid solution, would usually lower the conductivity, and greatly if their masses differ widely.", "The conductivity is a mean over directions, for the perfect lattice as it is at 0 K, whether or not that survives to this temperature.", "The force constants were fitted to the forces in 158 randomly displaced supercells, with Born charges found by perturbation theory with PBEsol+U, on the crystal as relaxed in that, with a U of 6.2 eV on W.", "The forces are those of the ferromagnetic state that was calculated, at 0 K. Heat that the spins carry is left out, and so is their scattering of phonons. That scattering would lower the lattice's part, above all where the spins are disordered. In our test at 300 K, MnF₂, MnO and MnTe, and NiO and Fe₂O₃ with a U, came out at 0.7 to 1.4 times their measured conductivities, but Cr₂O₃ at 3.4 times.", "The strongest bonds set the cubic forces' share, which says little of a loosely held atom.", "The carriers' medians are weighted by the heat that each mode carries, and that of the free path needn't be the product of the other two. These medians follow whichever modes still carry the heat, so more scattering can raise them.", "Branches are counted from the lowest at each wavevector.", "The phonons' mesh has 1,210 wavevectors, and a listed mode's share of the heat is that of all its equivalent wavevectors together. The modes nearest Γ also stand for the longer waves that the mesh misses, so their shares, and those of the lowest frequencies, depend on the mesh.", "Tunnelling between branches is in the conductivity, and is left out of the shares of the heat and of the medians.", "The grains' walls are taken to scatter every phonon. The values by axis within one grain have the bulk crystal's tunnelling.", "The heat capacity and the diffusivity too are the vibrations' alone.", "Wavevectors q are in the reciprocal axes of the conventional cell.", "The values leave out spin–orbit coupling.", "The remaining notes are on the crystal's structure and ground state.", "The gap in r²SCAN+U may be too narrow, but a U on Mo or W can also open a gap in a crystal that is really a metal.", "The magnetic orders were compared without spin–orbit coupling, which is strong on W, and can change which is lowest.", "r²SCAN+U can choose the wrong magnetic order, or give one to a crystal that really has none.", "A U can give moments to a compound with one d electron that really has none, as it does the metal SrVO₃, and VO₂, whose ions really pair."], "caution": "Some of these results are doubtful; see the notes after them.", "structure": {"cell": {"a": 5.118, "b": 9.613, "c": 5.268, "beta": 92.09}, "sites": [["Sr", "2a", 0, 0, 0], ["W", "4h", 0, 0.3416, 0.5], ["O", "4i", 0.3828, 0, 0.7075], ["O", "8j", 0.191, 0.1863, 0.2993]], "relaxed_in": "r²SCAN+U (U = 3 eV on W)", "starting_structure": "a calculated one from the Alexandria database"}, "values": {"conductivity_W_per_m_K": 2.5, "conductivity_by_axis_W_per_m_K": {"a": 2.7, "b": 3.0, "c": 1.6}, "principal_conductivities_W_per_m_K": [1.6, 2.8, 3.0], "isotopically_pure_conductivity_W_per_m_K": 2.5, "conductivity_in_100_nm_grains_W_per_m_K": 2.1, "conductivity_by_axis_within_one_100_nm_grain_W_per_m_K": {"a": 2.3, "b": 2.6, "c": 1.3}, "frequency_below_which_heat_is_carried_in_100_nm_grains_cm-1": {"50%": 60, "90%": 323}, "percent_of_heat_by_the_lowest_three_branches_in_100_nm_grains": 67, "lattice_thermal_diffusivity_mm2_per_s": 0.93, "isochoric_heat_capacity_MJ_per_m3_K": 2.66, "heat_carriers": {"median_free_path_nm": 9.6, "median_speed_km_per_s": 2.3, "median_lifetime_ps": 4.1, "percent_of_heat_capacity_that_carries_half_the_heat": 1.6}, "frequency_below_which_heat_is_carried_cm-1": {"50%": 55, "90%": 270}, "percent_of_heat_by_frequency_cm-1": {"0 to 100": 75, "100 to 200": 10, "200 to 300": 5, "300 to 400": 1, "400 to 500": 3, "500 to 600": 2, "over 600": 3}, "percent_of_heat_by_branch": {"1": 22, "2": 22, "3": 27, "4": 4, "5": 2, "6": 2, "7 to 27": 19}, "modes_that_carry_the_most_heat": [{"branch": 3, "at": "q = (0, 1/5, 0)", "equivalent_wavevectors": 2, "frequency_cm-1": 36, "speed_km_per_s": 5.1, "lifetime_ps": 18, "percent_of_heat": 2.5}, {"branch": 3, "at": "q = (1/11, 1/5, 0)", "equivalent_wavevectors": 4, "frequency_cm-1": 49, "speed_km_per_s": 5.3, "lifetime_ps": 9.7, "percent_of_heat": 2.3}, {"branch": 3, "at": "q = (1/11, 0, 0)", "equivalent_wavevectors": 2, "frequency_cm-1": 30, "speed_km_per_s": 5.2, "lifetime_ps": 18, "percent_of_heat": 2.1}, {"branch": 3, "at": "q = (0, 0, 1/11)", "equivalent_wavevectors": 2, "frequency_cm-1": 21, "speed_km_per_s": 3.6, "lifetime_ps": 40, "percent_of_heat": 2.1}, {"branch": 3, "at": "q = (1/11, 1/5, −1/11)", "equivalent_wavevectors": 4, "frequency_cm-1": 50, "speed_km_per_s": 4.9, "lifetime_ps": 8.6, "percent_of_heat": 1.5}, {"branch": 3, "at": "q = (0, 1/5, 1/11)", "equivalent_wavevectors": 4, "frequency_cm-1": 41, "speed_km_per_s": 4.7, "lifetime_ps": 7.9, "percent_of_heat": 1.4}, {"branch": 2, "at": "q = (0, 1/5, 1/11)", "equivalent_wavevectors": 4, "frequency_cm-1": 23, "speed_km_per_s": 3.3, "lifetime_ps": 16, "percent_of_heat": 1.4}, {"branch": 1, "at": "q = (0, 1/5, 1/11)", "equivalent_wavevectors": 4, "frequency_cm-1": 20, "speed_km_per_s": 2.3, "lifetime_ps": 25, "percent_of_heat": 1.1}], "heat_capacity_weighted_anharmonic_linewidth_percent_of_frequency": 4.7, "cubic_forces_at_classical_thermal_displacements_percent_of_harmonic": 22, "four_phonon_percent_of_heat_carrying_phonons_scattering": 11, "tunnelling_percent_of_conductivity": 15}, "ground_state": {"method": "r²SCAN+U", "program": "dft", "energy_above_hull_meV_per_atom": 80, "magnetic_order": "ferromagnetic", "kind_of_order_is_decided_in_this_method": false}, "notes_on_the_results": {"notes": ["The direction of the lowest principal value lies 10° from c.", "The conductivity would be 11% higher without four-phonon scattering, and 1% higher in the relaxation-time approximation.", "Our own correction for the longest sound waves, which phono3py's mesh samples poorly, gives 9% of the conductivity.", "Tunnelling isn't calculated again for the mean values without four-phonon scattering, with one isotope of each element and in grains, but is held at 0.37 W/(m K).", "By the fitted force constants, the lowest optical mode at Γ is 90 cm⁻¹, moving the atoms mostly along c, with 97% of its kinetic energy on W; and the lowest mode of the waves that double the cell, at q = (1/2, 1/2, 1/2), is 29 cm⁻¹, with 50% of its kinetic energy on W, 37% on Sr and 12% on O. Under 40 cm⁻¹ the fit can be off by tens of cm⁻¹, and can hide a weak instability.", "At 600 K its phonons are strongly damped. Heat then also shifts their frequencies, which is left out, and can change the value by a third or more.", "A separate calculation of its harmonic spectrum, by frozen waves, found no imaginary mode at its own wavevectors.", "The remaining notes are on the crystal's structure and ground state.", "Started from a learned potential's guess instead, DFT relaxes the crystal into another form, with space group C2/m and 14.03 Å³ per atom, which is 4 meV per atom lower.", "The magnetic order is undecided, since the lowest states are too close to rank with confidence.", "The gap depends on the order: in r²SCAN+U and on the same k-points, another state, with opposed spins and no net moment, has a gap that is 0.14 eV wider.", "A U works against bonds between atoms of Mo or W, and favours moments in their place: in our tests with r²SCAN, it removed the pairs of MoO₂'s measured structure, and took the real La₂Mo₂O₇ from 9 to 67 meV per atom above the hull. Here such atoms have moments and lie near enough to bond, so those moments, the structure and any gap may be false, and the crystal may seem more stable than it is."]}, "run_times": {"this_property": ["Drawing of randomly displaced supercells: 1 s on 4 vCPUs (AMD EPYC).", "r²SCAN+U single point, 160 runs (spin-polarised): from 13 s (27 atoms, 16 k-points) to 87 s (45 atoms, 16 k-points) on 16 vCPUs, summing to 72 min.", "r²SCAN+U single point, 2 runs (27 atoms, 12 k-points, spin-polarised): 30 s each on 4 vCPUs (AMD EPYC).", "PBEsol+U single point, 5 runs (9 atoms, spin-polarised): from 6 s (36 k-points, light settings) to 21 s (300 k-points) on 4 vCPUs (AMD EPYC), summing to 51 s.", "PBEsol+U search for the lowest filling of the orbitals, 2 runs (9 atoms, 3×3×3 k-mesh, spin-polarised, light settings): 4 to 27 s each on 4 vCPUs (AMD EPYC).", "PBEsol+U relaxation (9 atoms, 81 k-points, spin-polarised, 8 steps): 22 s on 4 vCPUs (AMD EPYC).", "PBEsol+U single point with band energies (9 atoms, 300 k-points, bands at 152 k-points, spin-polarised): 11 s on 16 vCPUs (AMD EPYC).", "PBEsol+U single point with band energies (9 atoms, 300 k-points, bands at 35 k-points, spin-polarised): 20 s on 4 vCPUs (AMD EPYC).", "PBEsol+U DFPT permittivity and Born charges with their ground state (9 atoms, 120 k-points, 288-point k-mesh for the field's response in a reduced basis, 768-point k-mesh for the sum of the electric susceptibility, spin-polarised): 2.8 min on 16 vCPUs (AMD EPYC).", "phono3py and FourPhonon, phonon Boltzmann transport with three-phonon scattering and randomly sampled four-phonon processes, after a fit of force constants to given forces (9 atoms, 1,210 three-phonon q-points): 6.8 min on 16 vCPUs (AMD EPYC).", "Together these used 22 vCPU-hours."]}}